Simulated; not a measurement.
{"formula": "AcNBr", "space_group": "C2/m", "property": "orbital make-up of the electronic states", "method": {"name": "r²SCAN+rVV10, with Löwdin's projections of the states", "program": "our DFT code", "known_error": "In our tests on 61 crystals, our DFT code and VASP agreed within 0.05 eV on a centre and 1 point on a share nine times in ten, but another choice of orbitals often changes a share by 10 to 60% of itself, and typically moves a centre by 0.1 eV, or by 0.3 for an early metal's d and 0.7 for a metal's p."}, "notes": ["Our DFT code projects the states on free atoms' orbitals, made orthogonal by Löwdin's method, and our own script averages over energy, so counts and shares are approximate.", "A shell's centre is the mean energy of the middle 80% of its filled states, over all its element's atoms, and its marks are the means around their 10% and 90% points. Its count includes its share of the bonds, so a formally empty shell has one too.", "What a shell has below the lowest energy that is counted, as in the 2s bands of N, O and F, is left out, so its count can be short.", "Energies are from the valence-band top, and states are counted down to −12 eV. A shell may have gaps between its marks, so its centre is a mean and needn't be a level. Weight in a distant band can pull a mark far out, and the centre too.", "The shares of the highest filled and the lowest empty state are means over any states that are degenerate with them. Those within 0.3 eV can differ, since a flatter band nearby can outweigh that state.", "The rest of the states lies in shells that aren't named, such as most elements' outer s, or in no orbital, as between the atoms. Most metals' empty p shells aren't projected on, so their neighbours' counts and shares take in part of that weight.", "The d shell of Ac is wide enough to take in part of the neighbours' states, so its weight in the filled states can be too high.", "The f shell of Ac is empty in the free atom, so its count is mixed in from other states, and its weight in the filled states depends much on the projection.", "r²SCAN puts the empty f levels of Ac too low, so their share of the lowest empty states can be too high.", "These states are calculated without spin–orbit coupling, which would split Br 4p."], "caution": "The crystal's structure or ground state is in some doubt; see the notes after the results.", "values": {"filled_shells": {"Ac 6d": {"electrons_per_atom": 1.4, "centre_eV": -3.41, "lower_mark_eV": -6.7, "upper_mark_eV": -0.8}, "Ac 5f": {"electrons_per_atom": 0.5, "centre_eV": -2.73, "lower_mark_eV": -7.1, "upper_mark_eV": -0.2}, "N 2p": {"electrons_per_atom": 3.5, "centre_eV": -3.6, "lower_mark_eV": -5.5, "upper_mark_eV": -0.4}, "Br 4p": {"electrons_per_atom": 5.2, "centre_eV": -3.56, "lower_mark_eV": -4.5, "upper_mark_eV": -3.1}}, "shares_within_0.3_eV_of_the_valence_band_top_percent": {"N 2p": 73, "Ac 5f": 15, "Ac 6d": 8, "Br 4p": 2, "the rest": 3}, "shares_within_0.3_eV_of_the_conduction_band_bottom_percent": {"Ac 6d": 76, "N 2p": 14, "Ac 5f": 6, "Br 4p": 2, "the rest": 3}, "shares_of_the_highest_filled_state_percent": {"N 2p": 76, "Ac 5f": 15, "Ac 6d": 4, "Br 4p": 2, "the rest": 4}, "shares_of_the_lowest_empty_state_percent": {"Ac 6d": 69, "N 2p": 21, "Ac 5f": 6, "Br 4p": 1, "the rest": 3}}, "structure": {"cell": {"a": 7.795, "b": 3.972, "c": 10.164, "beta": 103.55}, "sites": [["Ac", "4i", 0.0914, 0, 0.3573], ["N", "4i", 0.4069, 0, 0.4691], ["Br", "4i", 0.2963, 0, 0.8466]], "relaxed_in": "r²SCAN+rVV10", "starting_structure": "a calculated one from the Open Quantum Materials Database"}, "ground_state": {"method": "r²SCAN+rVV10", "program": "our DFT code", "energy_above_hull_meV_per_atom": 83, "magnetic_order": "none"}, "notes_on_the_results": {"notes": ["The remaining notes are on the crystal's structure and ground state.", "At its size, the gap in r²SCAN+rVV10 is typically 20 to 40% too narrow, by our tests, and can be under half the real one."]}, "run_times": {"this_property": ["Our DFT code, r²SCAN+rVV10 single point with density of states (6 atoms, 192 k-points, 1,536-point k-mesh for the density of states): 31 s on 16 vCPUs (Intel Xeon)."]}}